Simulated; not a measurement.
{"formula": "MgO", "space_group": "Fm-3m", "property": "point defect", "of": {"defect": "interstitial O"}, "method": {"name": "DD-RSH-CAM supercell at one k-point, with the atoms relaxed from where r²SCAN left them after a search in PBEsol, and corrected for its size, with r²SCAN's changes of energy in a larger supercell of 160 atoms", "program": "VASP 6.6.1, with our DFT code for the band gap and the permittivities, and pydefect 0.10.1 for the correction", "known_error": "This sort of defect wasn't checked systematically, but donors' levels deeper than 0.1 eV were 0.4 eV from measured ones on average, and anion vacancies' 0.2 eV; those tests had no larger supercell and no relaxation in the hybrid."}, "notes": ["Charges from +2 to −2 were calculated, in a supercell of 78 atoms whose images lie 9.9 Å apart. There, at one mean-value k-point, away from Γ, VASP relaxed twelve defect structures with PBEsol, and then, with r²SCAN, the best at each charge that the defect held. A relaxation stops, often at its first step in the second functional, once it is predicted to gain under 4 meV more in the first or 8 meV in the second, and that gain is counted. One that runs out of steps may have up to 50 meV left. The size correction (after Kumagai and Oba) uses a static permittivity of 9.8.", "VASP then relaxed the perfect cell and five of the defect's structures in DD-RSH-CAM, on the same lattice. The perfect cell's atoms hardly moved. The valence-band top is the perfect cell's highest level, moved by r²SCAN's step from its k-point to the true top, and the gap of 8.6 eV is DD-RSH-CAM's by our DFT code. DD-RSH-CAM's share of exact exchange falls from 100% at short range to 33% at long range, which is the inverse of the crystal's electronic permittivity, and is half way between at 0.3 Å.", "Each charge's spin was chosen in PBEsol, at a k-point that splits degenerate levels, so a higher one may be the true one. Only the nearest neighbours are listed, so longer bonds may be left out.", "In our tests on nine oxides of Zn, Cd or main-group metals, DD-RSH-CAM's gap was always wider than the measured one, by 0.7 eV on average. So this gap may be too wide, and levels may lie nearer one edge or both than is given.", "The remaining notes are on the crystal's structure and ground state.", "The gap in r²SCAN is typically 20 to 30% too narrow, by our tests."], "caution": "The crystal's structure or ground state is in some doubt; see the notes after the results.", "structure": {"cell": {"a": 4.204}, "sites": [["Mg", "4a", 0, 0, 0], ["O", "4b", 0.5, 0.5, 0.5]], "relaxed_in": "r²SCAN", "starting_structure": "a measured one from the Crystallography Open Database"}, "values": {"host_band_gap_eV": 8.57, "stable_charges": [1, 0, -2], "transition_levels": [{"charges": "+1/0", "above_valence_band_eV": 1.74, "below_conduction_band_eV": 6.83}, {"charges": "0/-2", "above_valence_band_eV": 6.35, "below_conduction_band_eV": 2.22}]}, "ground_state": {"method": "r²SCAN", "program": "our DFT code", "energy_above_hull_meV_per_atom": 0, "magnetic_order": "none"}, "notes_on_the_results": {"notes": ["With r²SCAN, VASP also relaxed the states that are stable or nearly so in a larger supercell, of 160 atoms whose images lie 12.6 Å apart, and corrected them likewise. That changed their energies by −0.01 eV at +1, −0.04 eV at 0, −0.02 eV at −1 and −0.10 eV at −2. DD-RSH-CAM wasn't run in that cell, and its energies at those charges are given the same changes.", "As the Fermi level rises through the gap, the defect's charge goes from +1 to 0, then −2. (+1/0) lies 1.74 eV above the valence-band top and 6.83 eV below the conduction-band bottom. (0/−2) lies 6.35 eV above the valence-band top and 2.22 eV below the conduction-band bottom. It takes more than one electron at once (negative U), and there the charge −1 lies 0.21 eV higher.", "Counting from the valence-band top, the study from r²SCAN's energies, in HSE06's gap of 6.5 eV, has (+1/0) at 0.87 eV; (0/−2) at 5.02 eV. That puts (+1/0) 5.67 eV and (0/−2) 1.52 eV below HSE06's conduction-band bottom.", "At a charge of −2, it has 4 Mg at 1.83 Å. At a charge of 0, it has 1 O at 1.39 Å. At a charge of +1, with one unpaired electron and 86% of the atoms' spin on two O, it has 1 O at 1.28 Å.", "The defect's own relaxation in DD-RSH-CAM gained 0.44 eV at +2, 0.44 eV at +1, 0.08 eV at 0, 0.01 eV at −1 and 0.02 eV at −2.", "The following capture's numbers are only for information, and aren't settled, since one of its two states isn't counted as stable. At a charge of −2 the defect can capture a hole from the valence-band top, which frees 6.15 eV. The atoms then move, by 5.0 amu^½ Å in mass-weighted distance, and give 2.71 eV to phonons, so the emission peaks at 3.44 eV. Of that relaxation, 0.59 eV is the correction for the cell's size, mostly for the ions' polarisation beyond it. The motion and its forces are only those within the cell. By the forces that set off that motion, the phonons' mean energy is 59 meV, and so the Huang–Rhys factor is 46. That makes the band 0.94 eV wide at half its height in the cold, and 1.04 eV at 300 K. The two states' parabolas cross 1.1 eV up, which is the classical barrier to capture without light. Any error in DD-RSH-CAM's gap passes into these energies. This capture is at the level (−1/−2), 6.15 eV above the valence-band top and 2.42 eV below the conduction-band bottom. That isn't among the levels above, since the state at a charge of −1 misses being stable by 0.21 eV where it comes nearest. In that state, with one unpaired electron and 90% of the atoms' spin on two O, it has 3 Mg at 1.85 Å and 1 O at 1.87 Å, and one O atom has moved 0.9 Å away from it.", "The remaining notes are on the crystal's structure and ground state.", "Learned potentials relaxed some other structures of this formula and put them higher, and DFT didn't calculate them, so one may still be lower."]}, "run_times": {"this_property": ["Our DFT code, r²SCAN DFPT permittivity and Born charges with their ground state (2 atoms, 8×8×8 k-mesh, 8×8×8 k-mesh for the density and further k-points of its own for the field's response): 7 s on 4 vCPUs (Intel Xeon).", "Our DFT code, RPA@r²SCAN dielectric matrix at one q-point with its ground state (2 atoms, 3×3×3 k-mesh, 167 empty bands, 150 eV screening cutoff): 1 s on 4 vCPUs (Intel Xeon).", "Our DFT code, DD-RSH-CAM single point (2 atoms, 7×7×7 k-mesh): 2 s on 16 vCPUs (Intel Xeon).", "Our DFT code, r²SCAN single point (2 atoms, 8×8×8 k-mesh): 4 s on 4 vCPUs (Intel Xeon).", "Our DFT code, HSE06 single point (2 atoms, 7×7×7 k-mesh): 2 s on 16 vCPUs (Intel Xeon).", "Our DFT code, r²SCAN single point with band energies (2 atoms, 10×10×10 k-mesh, bands at 4 k-points): 6 s on 4 vCPUs (Intel Xeon).", "Our DFT code, r²SCAN DFPT Γ-point phonons, permittivity and Born charges with their ground state (2 atoms, 8×8×8 k-mesh, 8×8×8 k-mesh for the density and further k-points of its own for the field's response): 7 s on 4 vCPUs (Intel Xeon).", "pydefect, finite-size charge corrections, 21 runs: 2 to 3 s each on 4 vCPUs, summing to 46 s.", "Its runs, timed or not, include those on the perfect crystal, and the semilocal search for the defect's structures."]}}